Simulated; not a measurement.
{"formula": "Y2AgGa3", "space_group": "Fmmm", "property": "orbital make-up of the electronic states", "method": {"name": "r²SCAN, with Löwdin's projections of the states", "program": "our DFT code", "known_error": "In our tests on 61 crystals, our DFT code and VASP agreed within 0.05 eV on a centre and 1 point on a share nine times in ten, but another choice of orbitals often changes a share by 10 to 60% of itself, and typically moves a centre by 0.1 eV, or by 0.3 for an early metal's d and 0.7 for a metal's p."}, "notes": ["Our DFT code projects the states on free atoms' orbitals, made orthogonal by Löwdin's method, and our own script averages over energy, so counts and shares are approximate.", "A shell's centre is the mean energy of the middle 80% of its filled states, over all its element's atoms, and its marks are the means around their 10% and 90% points. Its count includes its share of the bonds, so a formally empty shell has one too.", "Energies are from the Fermi level, and states are counted down to −12 eV, or −17 for Y 4d, Ga 4s and Ga 4p. A shell may have gaps between its marks, so its centre is a mean and needn't be a level. Weight in a distant band can pull a mark far out, and the centre too.", "Densities of states are of both spins, and are converged to about 5%, except beside narrow peaks and in dips. Those at the Fermi level are averaged over about 0.1 eV, so beside a steep edge they take in its tail.", "The rest of the states lies in shells that aren't named, such as most elements' outer s, or in no orbital, as between the atoms. Most metals' empty p shells aren't projected on, so their neighbours' counts and shares take in part of that weight.", "The d shell of Y is wide enough to take in part of the neighbours' states, so its weight in the filled states and at the Fermi level can be too high."], "structure": {"cell": {"a": 7.438, "b": 8.808, "c": 15.277}, "sites": [["Y", "8f", 0.25, 0.25, 0.25], ["Y", "8g", 0.2448, 0, 0], ["Ag", "8i", 0, 0, 0.1678], ["Ga", "8i", 0, 0, 0.3362], ["Ga", "16m", 0, 0.2459, 0.4176]], "relaxed_in": "r²SCAN", "starting_structure": "a calculated one from the Alexandria database"}, "values": {"filled_shells": {"Y 4d": {"electrons_per_atom": 2.1, "centre_eV": -2.26, "lower_mark_eV": -6.7, "upper_mark_eV": -0.3}, "Ag 4d": {"electrons_per_atom": 9.7, "centre_eV": -5.48, "lower_mark_eV": -6.2, "upper_mark_eV": -4.7}, "Ga 4s": {"electrons_per_atom": 1.1, "centre_eV": -6.89, "lower_mark_eV": -9.0, "upper_mark_eV": -3.0}, "Ga 4p": {"electrons_per_atom": 2.4, "centre_eV": -2.66, "lower_mark_eV": -6.7, "upper_mark_eV": -0.7}}, "states_at_the_fermi_level_per_eV_per_atom": 0.48, "mean_states_per_eV_per_atom_in_ranges_from_the_fermi_level": {"−1.5 to 0 eV": 0.53, "−0.3 to 0 eV": 0.49, "0 to 0.3 eV": 0.47, "0 to 1.5 eV": 0.41}, "shares_at_the_fermi_level_percent": {"Y 4d": 60, "Ga 4p": 31, "Ag 4d": 3, "Ga 4s": 1, "the rest": 5}, "states_at_the_fermi_level_per_eV_per_atom_of_its_element": {"Y 4d": 0.86, "Ag 4d": 0.082, "Ga 4s": 0.012, "Ga 4p": 0.29}}, "ground_state": {"method": "r²SCAN", "program": "our DFT code", "energy_above_hull_meV_per_atom": 18, "magnetic_order": "none"}, "notes_on_the_results": {"notes": ["Within 1.5 eV of the Fermi level the density of states, per eV and atom and averaged over about 0.1 eV, is highest (0.66) at −1.00 eV. It stays above half of that from −2.73 to +1.33 eV, which reaches beyond those 1.5 eV. Within 1.5 eV of the Fermi level it is lowest (0.31) at +1.40 eV."]}, "run_times": {"this_property": ["Our DFT code, r²SCAN single point with density of states (12 atoms, 7×7×7 k-mesh, 13×13×13 k-mesh for the density of states): 41 s on 16 vCPUs (AMD EPYC)."]}}